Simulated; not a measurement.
{"formula": "SrSO4", "space_group": "Cmcm", "property": "electric field gradients and quadrupole couplings", "method": {"name": "r²SCAN", "program": "dft", "known_error": "In our tests on 74 crystals, 83 quadrupole couplings of various elements lay typically 10% from the measured ones, and within 25% four times in five, though small ones can be far off."}, "notes": ["The gradients are for atoms at rest. Vzz is the tensor's principal value of largest size. A coupling is the size of eQVzz/h, for the isotope's tabulated quadrupole moment Q (Stone, IAEA, INDC(NDS)-0833, 2021). A site's number counts its element's sites in the structure's order.", "The remaining notes are on the crystal's structure and ground state.", "The gap in r²SCAN is typically 20 to 30% too narrow, by our tests."], "structure": {"cell": {"a": 7.275, "b": 6.503, "c": 7.376}, "sites": [["Sr", "4c", 0, 0.1598, 0.25], ["S", "4c", 0, 0.6606, 0.25], ["O", "8f", 0, 0.2037, 0.5887], ["O", "8g", 0.1643, 0.5262, 0.25]], "relaxed_in": "r²SCAN", "starting_structure": "a calculated one from the Alexandria database"}, "values": {"sites": {"Sr": {"Vzz_1e21_V_per_m2": 2.12, "asymmetry": 0.39, "isotope": "87Sr", "quadrupole_coupling_size_MHz": 15.6, "highest_NQR_line_MHz": 2.57}, "S": {"Vzz_1e21_V_per_m2": -0.35, "asymmetry": 0.07, "isotope": "33S", "quadrupole_coupling_size_MHz": 0.58, "highest_NQR_line_MHz": 0.29}, "O1": {"Vzz_1e21_V_per_m2": 13.4, "asymmetry": 0.03, "Vzz_axis": "towards a neighbouring S", "isotope": "17O", "quadrupole_coupling_size_MHz": 8.29, "highest_NQR_line_MHz": 2.49}, "O2": {"Vzz_1e21_V_per_m2": 13.1, "asymmetry": 0.12, "Vzz_axis": "towards a neighbouring S", "isotope": "17O", "quadrupole_coupling_size_MHz": 8.13, "highest_NQR_line_MHz": 2.43}}}, "measured": ["Measured on SrSO4 (Pnma): field gradient asymmetry 0.7 (for Sr, by solid-state NMR, on a powder).", "Measured on SrSO4 (Pnma): field gradient asymmetry 0.84 (for S, give or take 0.1, by solid-state NMR).", "Measured on SrSO4 (Pnma): quadrupole coupling 28.3 MHz (for Sr, for ⁸⁷Sr, by solid-state NMR, on a powder).", "Measured on SrSO4 (Pnma): quadrupole coupling 1.31 MHz (for S, for ³³S, by solid-state NMR)."], "ground_state": {"method": "r²SCAN", "program": "dft", "energy_above_hull_meV_per_atom": 9, "magnetic_order": "none"}, "notes_on_the_results": {"notes": ["By Löwdin's projections, O1's p orbital along the axis of Vzz holds 1.44 electrons, and the two across it 1.78 each on average; O2's p orbital along the axis of Vzz holds 1.44 electrons, and the two across it 1.77 each on average. These counts move charge from anions to cations, so they compare only between sites with like neighbours, and to about 0.03 electron. In our tests such counts followed large changes of a gradient, but not always those of about 10%.", "The remaining notes are on the crystal's structure and ground state.", "The crystal lies 9 meV per atom above another structure of this formula, one built by analogy with a form of SrSeO₄, in space group P2_1/c.", "Another structure of this formula, a measured one (COD 9004483) in space group Pnma, lies 7 meV per atom below the crystal."]}, "run_times": {"this_property": ["r²SCAN single point with electric field gradients (12 atoms, 216 k-points): 7 s on 4 vCPUs (AMD EPYC).", "r²SCAN single point (12 atoms, 216 k-points): 8 s on 4 vCPUs (AMD EPYC).", "Together these used 60 vCPU-seconds."]}}